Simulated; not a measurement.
{"formula": "NaAgMnI4", "space_group": "I-4", "property": "Bader charges", "method": {"name": "r²SCAN+U+rVV10 (U = 1.7 eV on Mn), with Bader's analysis of the density", "program": "our DFT code", "known_error": "In our tests on over 100 crystals, our DFT code's and VASP's mean charges of an element differed by 0.01 e in the median, and by about 0.3 e at most, in perchlorates, where our DFT code's match a calculation with all the electrons."}, "notes": ["A Bader charge is not an oxidation state: in a salt it's usually smaller, and in an alloy it also counts how the atoms share the space.", "Our own script averages the atoms' charges, and gives any maximum of the density on a bond between two like atoms of a non-metal or metalloid to those atoms.", "The values leave out spin–orbit coupling.", "The remaining notes are on the crystal's structure and ground state.", "In our tests on five chlorides and bromides, the gap in r²SCAN with a U was up to 1.5 eV too narrow.", "With spin–orbit coupling a gap in r²SCAN+U+rVV10 is usually too narrow, so it needn't be nearer the real one than the gap without.", "r²SCAN+U+rVV10 can choose the wrong magnetic order, or give one to a crystal that really has none."], "caution": "The crystal's structure or ground state is in some doubt; see the notes after the results.", "structure": {"cell": {"a": 6.698, "c": 11.973}, "sites": [["Na", "2a", 0, 0, 0], ["Ag", "2c", 0, 0.5, 0.25], ["Mn", "2b", 0, 0, 0.5], ["I", "8g", 0.2169, 0.2425, 0.6358]], "relaxed_in": "r²SCAN+U+rVV10 (U = 1.7 eV on Mn)", "starting_structure": "a calculated one, made by putting other elements into a structure from the Materials Project or the Crystallography Open Database and relaxing it with the learned potential PET-OMat"}, "values": {"mean_charges_e": {"Na": 0.86, "Ag": 0.33, "Mn": 1.16, "I": -0.59}, "mean_basin_volumes_Å3": {"Na": 11.2, "Ag": 26.1, "Mn": 16.5, "I": 53.2}}, "ground_state": {"method": "r²SCAN+U+rVV10", "program": "our DFT code", "energy_above_hull_meV_per_atom": 67, "magnetic_order": "ferromagnetic", "kind_of_order_is_decided_in_this_method": false}, "notes_on_the_results": {"notes": ["The remaining notes are on the crystal's structure and ground state.", "The magnetic order is undecided, since the lowest states are too close to rank with confidence.", "The gap depends on the order: in r²SCAN+U+rVV10 and on the same k-points, another state, with opposed spins and no net moment, has a gap that is 0.29 eV wider."]}, "run_times": {"this_property": ["Our DFT code, r²SCAN+U+rVV10 single point with Bader charges (7 atoms, 144 k-points, spin-polarised): 3.4 min on 4 vCPUs (Intel Xeon)."]}}